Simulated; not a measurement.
{"formula": "Ag3Sb", "space_group": "Pmmn", "property": "Seebeck coefficient against doping and temperature", "of": {"carriers": "electrons"}, "method": {"name": "Boltzmann equation at a constant relaxation time, on HSE06's bands with spin–orbit coupling, as our own script fitted them to its levels and r²SCAN's", "program": "The DFT code and BoltzTraP2 26.3.1", "known_error": "In our tests on five undoped semimetals at 300 K, it had the wrong sign in two, and missed the measured coefficients by 8 to 79 μV/K, while it gave another, Fe₂VAl, a false gap of about 1 eV. In later tests with the DFT code on ScAs and WSi₂, whose bands overlap by over 1 eV, it had the right signs, and missed their small coefficients by up to 7 μV/K. Our only test on a doped crystal whose bands overlap by over 0.1 eV in r²SCAN was Cu₃SbSe₄, which is really a semiconductor, and there it missed measured coefficients by up to 370 μV/K."}, "notes": ["Each mass is that of one parabolic band with as many electrons and the same conductivity or Seebeck coefficient. Those are of the electrons alone, and count the undoped crystal's own among them.", "The values without an axis are for grains of all orientations side by side.", "While one sign of carrier conducts, the coefficient depends on how the relaxation time changes with energy, and not on its length. The second set of values has scattering in proportion to the density of states, which in doped crystals missed measurements by more, nearly always falling short, and sometimes had the wrong sign. Among undoped semimetals it had the measured sign in CoSi, NbP, NbAs, TaAs and ScAs, but on r²SCAN's bands not in Fe₂VAl.", "Doping only moves the Fermi level in the static crystal's bands, which is crude at 10²¹ per cm³. Phonon drag and polarons are left out, and whether the crystal can be so doped or so heated isn't calculated."], "caution": "Some of these results are doubtful; see the notes after them.", "structure": {"origin_choice": 2, "cell": {"a": 4.873, "b": 5.999, "c": 5.326}, "sites": [["Ag", "2a", 0.25, 0.25, 0.1734], ["Ag", "4e", 0.25, 0.0016, 0.6537], ["Sb", "2b", 0.25, 0.75, 0.1713]], "relaxed_in": "r²SCAN", "starting_structure": "a measured one from the Crystallography Open Database"}, "values": {"seebeck_coefficient_microvolt_per_K": null}, "ground_state": {"method": "r²SCAN", "program": "dft", "energy_above_hull_meV_per_atom": 44, "magnetic_order": "none"}, "notes_on_the_results": {"notes": ["The interpolation misses further points by about 14 meV, which is more than our check allows. So the figures are only a guide, and aren't counted as this crystal's values.", "The bands are r²SCAN's, corrected by a fit to HSE06's own levels at 54 k-points. Near the edges the fit misses a point that is left out of it by about 7 meV, on average.", "The bands have an overlap of 0.66 eV, against an overlap of 0.65 eV in r²SCAN with spin–orbit coupling. A narrow gap or an overlap can change much with the method, and these results with it. HSE06 was made self-consistent on a thin k-mesh, which can widen a narrow gap by about 0.05 eV.", "Within 0.3 eV of their bottom, the conduction bands have minima at a point near k = (0.17, 0, 0.17) (4 valleys), at a point near k = (0.4, 0, 0.5) (2 valleys), at a point near k = (0.07, 0, 0) (2 valleys, 0.11 eV higher), at a point near k = (0, 0, 0.06) (2 valleys, 0.12 eV higher) and further off at other points. Here k is in the reciprocal axes of the conventional cell. Valleys with a barrier of under 15 meV between them count as one.", "BoltzTraP2 interpolated the bands from 814 k-points that symmetry leaves distinct, and misses further points in and around the overlap by about 14 meV.", "If the real crystal has a gap, even HSE06 may leave it too narrow or closed, since the structure was relaxed without one, which can move the bonds that set it.", "The undoped crystal's own electrons and holes change the coefficient by 10 μV/K or more up to 10²¹ per cm³ at 300 K, up to 10²¹ at 600 K and up to 10²¹ at 900 K, and the second set's often at heavier doping and lower temperature too. Those values, of which some even have their sign reversed, hang on the overlap, and on giving electrons and holes the same relaxation time.", "The undoped values hang on the overlap, and the coefficient above all on the assumption that electrons and holes have the same relaxation time.", "The highest power factor is sought among the dopings of 10¹⁷ to 10²¹ per cm³ that give the coefficient the carriers' own sign, and leave the Fermi level within 0.5 eV of the overlap. At 300, 600 and 900 K it is still rising at one of those limits. At 300, 600 and 900 K its coefficient is under 100 μV/K in size, so the carriers' own conduction of heat would leave a poor thermoelectric."]}, "run_times": {"this_property": ["r²SCAN+SOC single point with band energies, 14 runs (8 atoms, 336 k-points): from 20 s (bands at 12 k-points) to 47 s (bands at 84 k-points) on 16 vCPUs (AMD EPYC), summing to 7.5 min.", "Gaussian-process model of a hybrid's correction to the bands, 4 runs: 1 to 3 s each on 4 vCPUs, summing to 9 s.", "HSE06+SOC single point with band energies, 4 runs (8 atoms, 36 k-points, light settings): from 6.2 min to 9.1 min (both of those: bands at 9 k-points) on 16 vCPUs (AMD EPYC), summing to 30 min.", "BoltzTraP2, band interpolation and Boltzmann transport (8 atoms, 7 bands, 814 irreducible k-points): 22 s on 4 vCPUs (Intel Xeon).", "BoltzTraP2, band interpolation and search for valleys (8 atoms, 7 bands, 814 irreducible k-points): 19 s on 4 vCPUs (Intel Xeon).", "Together these used 9.9 vCPU-hours."]}}